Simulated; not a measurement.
{"formula": "Rb2AgVSe4", "space_group": "Fddd", "property": "spin–orbit splittings at the band edges", "method": {"name": "r²SCAN with spin–orbit coupling", "program": "dft", "known_error": "In our tests on 11 semiconductors with no atom heavier than tellurium, r²SCAN's split-off energies were typically 5% under the measured ones (in Carrier and Wei, arXiv:cond-mat/0403409), while its gaps are usually too narrow, and its spin splittings have had only one test against measurement (Sakano et al., arXiv:1205.3005)."}, "notes": ["The bands, and so the gap, were made self-consistent with spin–orbit coupling, with no atom moved.", "The crystal has an inversion, which with time reversal keeps every level twofold, so no band's spins are split.", "Coordinates of k are in the reciprocal axes of the conventional cell.", "The remaining notes are on the crystal's structure and ground state.", "r²SCAN+rVV10 puts Cu's and Ag's filled d levels too high, so such a compound's gap is typically 0.6 to 1.1 eV too narrow, and can close."], "values": {"r²SCAN_gap_without_the_coupling_eV": 1.27, "r²SCAN_gap_with_the_coupling_eV": 1.26, "valence_top_at": "near k = (0.5, 0, 0)", "conduction_bottom_at": "Γ", "valence_spin_splitting_meV": 0, "valence_spin_splitting_coefficient_α_eV_Å": 0, "conduction_spin_splitting_meV": 0, "conduction_spin_splitting_coefficient_α_eV_Å": 0}, "structure": {"origin_choice": 2, "cell": {"a": 5.973, "b": 13.63, "c": 23.677}, "sites": [["Rb", "16g", 0.125, 0.125, 0.4429], ["Ag", "8a", 0.125, 0.125, 0.125], ["V", "8b", 0.125, 0.125, 0.625], ["Se", "32h", 0.0843, 0.2745, 0.9327]], "relaxed_in": "r²SCAN+rVV10", "starting_structure": "a measured one from the Crystallography Open Database"}, "ground_state": {"method": "r²SCAN+rVV10", "program": "dft", "energy_above_hull_meV_per_atom": 0, "magnetic_order": "none"}, "notes_on_the_results": {"notes": ["Without the coupling, neither edge is a threefold level that lies clear of the other bands, so no split-off energy is given."]}, "run_times": {"this_property": ["r²SCAN single point, 2 runs (16 atoms): 11 s (20 k-points) and 24 s (80 k-points) on 4 vCPUs (AMD EPYC).", "r²SCAN single point with band energies, 3 runs (16 atoms, 20 k-points): from 8 s (bands at 35 k-points) to 15 s (bands at 49 k-points) on 16 vCPUs (AMD EPYC), summing to 38 s.", "r²SCAN+SOC single point with band energies (16 atoms, 20 k-points, with a search for the band edges over many further k-points): 31 s on 16 vCPUs (AMD EPYC).", "Together these used 21 vCPU-minutes."]}}